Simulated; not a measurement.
{"material": "amorphous Si₀.₉Sc₀.₁O₁.₉₅ on Si", "family": "amorphous insulators on silicon, germanium and other cubic channels", "design": {"channel": "Si", "host": "Si", "guest": "Sc", "share": 0.1, "nitrogen": 0}, "what": "one cell of amorphous Si₀.₉Sc₀.₁O₁.₉₅", "formula": "Sc4O76Si35", "method": "Quenched from the melt with the learned potential PET-MAD, which also gave the vibrations, and relaxed with its cell in r²SCAN (our DFT code). The gap with vibrations is from one snapshot, so its difference from the gap at rest is noisy. A gap is at Γ. It passes over one filled level for every 20 anions, and up to as many empty ones that are spread over fewer than ten atoms. The optical permittivity is from r²SCAN in VASP.", "check_against_measurements": {"summary": "This method failed its check, against internal photoemission from one group on 12 channels and photoemission from seven groups on silicon. Between channels, a change in the insulator's conduction edge over the channel's valence edge was 0.68 eV off (root mean square), where 0.5 was allowed and predicting no change gives 0.70. A change of insulator was 0.69 eV off for electrons, against 0.64, and 0.87 for holes, against 0.92. Without silica, both were about twice as far off as predicting no change. Against internal photoemission, the conduction edges of insulators other than silica lay 0.5 eV too low on silicon, on average, and 0.5 eV too high on germanium. Barriers for holes were 0.7 eV too high on average, and Al₂O₃'s and HfO₂'s on silicon 0.9 to 2.3 eV too high. Nine of the alloy channels weren't compared, SiGe among them. The channel's gap, which the barrier for electrons subtracts, is unchecked, as are the density, the permittivity and the bonds.", "properties": {}}, "caveats": ["By our own rule, a cell is partly crystallised if its cations' strongest Bragg peak is over half a perfect crystal's. Glassy ones have 0.15 to 0.4 of it, and some lie between.", "The hybrid's gaps of these glasses can miss those of real films by about 2 eV either way. Silica's is 9.9 eV against a measured 8.9 (Afanas'ev and Stesmans, 2000)."], "quench_ps": 13.8, "partly_crystallised": false, "density_g_cm3": 2.353, "optical_permittivity_zz": 2.275, "gap_ev": {"r2scan": 5.732, "hse06": 7.128, "dielectric_dependent_pbe0": 10.103, "dielectric_dependent_pbe0_with_vibrations": 8.914}, "cations": {"Sc": {"anions_around": 5.25, "median_bond_angstrom": 2.051}, "Si": {"anions_around": 4.0, "median_bond_angstrom": 1.621}}, "largest_force_left_ev_angstrom": 0.036, "structure_from_learned_potential": {"lattice_angstrom": [[11.896, 0.0, 0.0], [0.0, 11.896, 0.0], [0.0, 0.0, 11.896]], "sites_fractional": [["Si", 0.5865, 0.371, 0.5721], ["Si", 0.4762, 0.8958, 0.3359], ["Si", 0.822, 0.2695, 0.2029], ["Sc", 0.0444, 0.5616, 0.5504], ["Si", 0.7976, 0.8278, 0.8708], ["O", 0.2078, 0.5707, 0.1326], ["O", 0.9542, 0.1453, 0.4532], ["O", 0.542, 0.8381, 0.0075], ["Si", 0.9441, 0.6282, 0.7854], ["O", 0.4712, 0.0466, 0.9373], ["O", 0.3954, 0.4488, 0.3362], ["O", 0.1825, 0.3679, 0.241], ["Si", 0.4712, 0.4576, 0.2229], ["O", 0.5946, 0.6571, 0.3979], ["O", 0.5048, 0.1249, 0.1364], ["O", 0.2389, 0.3946, 0.9542], ["O", 0.4121, 0.8551, 0.4478], ["O", 0.149, 0.0207, 0.9735], ["O", 0.2007, 0.5535, 0.3609], ["Sc", 0.1849, 0.7527, 0.7637], ["O", 0.0655, 0.85, 0.721], ["Si", 0.5238, 0.625, 0.5102], ["Sc", 0.1721, 0.6277, 0.9832], ["Si", 0.7324, 0.9409, 0.3432], ["O", 0.9363, 0.975, 0.0931], ["O", 0.2518, 0.3801, 0.7328], ["Si", 0.2203, 0.2507, 0.3012], ["O", 0.1272, 0.8825, 0.1482], ["O", 0.8481, 0.3934, 0.2523], ["Si", 0.3703, 0.3796, 0.9948], ["O", 0.9953, 0.9814, 0.3039], ["Si", 0.8202, 0.732, 0.274], ["Si", 0.7752, 0.2493, 0.7064], ["O", 0.8958, 0.3064, 0.6929], ["O", 0.6697, 0.8165, 0.8212], ["O", 0.6386, 0.33, 0.4516], ["O", 0.4623, 0.9586, 0.6428], ["Si", 0.5784, 0.6864, 0.2637], ["O", 0.1986, 0.6127, 0.6536], ["Si", 0.1918, 0.9035, 0.0294], ["O", 0.2839, 0.449, 0.5387], ["Si", 0.1859, 0.3292, 0.8455], ["O", 0.7821, 0.8548, 0.0038], ["Si", 0.4216, 0.5717, 0.8454], ["Si", 0.2773, 0.5028, 0.666], ["O", 0.7719, 0.2132, 0.8392], ["O", 0.6995, 0.7167, 0.2082], ["O", 0.7799, 0.029, 0.4325], ["O", 0.3051, 0.6323, 0.8828], ["Si", 0.9203, 0.4937, 0.3107], ["Si", 0.4312, 0.1253, 0.2502], ["O", 0.4034, 0.9968, 0.2833], ["O", 0.0537, 0.3515, 0.8482], ["O", 0.5723, 0.3712, 0.2407], ["O", 0.3926, 0.4207, 0.1202], ["O", 0.6746, 0.3347, 0.6711], ["Si", 0.8614, 0.0777, 0.5294], ["O", 0.2648, 0.9871, 0.7972], ["O", 0.3185, 0.1946, 0.2239], ["O", 0.0468, 0.0588, 0.7782], ["O", 0.0573, 0.4375, 0.6488], ["O", 0.3003, 0.8464, 0.638], ["O", 0.5207, 0.5811, 0.2003], ["O", 0.9695, 0.473, 0.4328], ["O", 0.3921, 0.6182, 0.4696], ["O", 0.0228, 0.5208, 0.2242], ["O", 0.5315, 0.649, 0.8638], ["O", 0.2915, 0.0979, 0.6137], ["Si", 0.8009, 0.9661, 0.0805], ["Si", 0.4945, 0.161, 0.0068], ["Si", 0.3286, 0.9857, 0.6752], ["O", 0.9281, 0.9844, 0.603], ["O", 0.8596, 0.709, 0.8544], ["O", 0.7152, 0.2187, 0.2711], ["O", 0.4901, 0.7898, 0.2521], ["O", 0.7492, 0.9637, 0.2079], ["O", 0.4361, 0.8485, 0.8426], ["Si", 0.5534, 0.7815, 0.8799], ["Si", 0.9742, 0.3999, 0.7471], ["Si", 0.4309, 0.8391, 0.5803], ["Si", 0.1561, 0.5018, 0.236], ["O", 0.4683, 0.3111, 0.5943], ["O", 0.8475, 0.6085, 0.3178], ["O", 0.1694, 0.7961, 0.9488], ["O", 0.8993, 0.4995, 0.8022], ["O", 0.9205, 0.1808, 0.2302], ["O", 0.9297, 0.7856, 0.2082], ["O", 0.5076, 0.185, 0.3464], ["O", 0.4454, 0.4558, 0.9118], ["O", 0.2081, 0.1961, 0.8437], ["O", 0.3936, 0.2476, 0.9821], ["O", 0.5739, 0.5101, 0.5626], ["Si", 0.7381, 0.1984, 0.9702], ["Si", 0.4366, 0.9181, 0.9644], ["Sc", 0.3161, 0.2592, 0.577], ["Si", 0.999, 0.9042, 0.1912], ["O", 0.0693, 0.634, 0.8454], ["O", 0.1198, 0.1613, 0.3028], ["O", 0.5997, 0.9393, 0.3686], ["O", 0.7919, 0.8215, 0.3729], ["O", 0.3281, 0.9125, 0.0449], ["O", 0.7813, 0.1465, 0.6164], ["O", 0.8015, 0.2738, 0.0662], ["Si", 0.9952, 0.1179, 0.3251], ["Si", 0.1636, 0.0677, 0.8468], ["O", 0.869, 0.9245, 0.8071], ["O", 0.5143, 0.7322, 0.599], ["Si", 0.6086, 0.2757, 0.3316], ["O", 0.7519, 0.069, 0.0084], ["Si", 0.9763, 0.9515, 0.7259], ["Si", 0.317, 0.5166, 0.4223], ["O", 0.6055, 0.2276, 0.971], ["O", 0.9532, 0.6516, 0.6523], ["O", 0.2652, 0.2657, 0.4259], ["O", 0.3992, 0.5416, 0.7135]]}, "structure_after_r2scan": {"lattice_angstrom": [[12.071, 0.023, 0.076], [0.023, 11.909, 0.02], [0.076, 0.02, 11.676]], "sites_fractional": [["Si", 0.586, 0.3736, 0.5739], ["Si", 0.48, 0.9003, 0.3352], ["Si", 0.821, 0.2713, 0.2014], ["Sc", 0.0488, 0.5623, 0.5483], ["Si", 0.7954, 0.8242, 0.8693], ["O", 0.2108, 0.5719, 0.1376], ["O", 0.9532, 0.1493, 0.4477], ["O", 0.5409, 0.8325, 0.0099], ["Si", 0.9477, 0.6278, 0.7886], ["O", 0.472, 0.0407, 0.9386], ["O", 0.3937, 0.4499, 0.3353], ["O", 0.1814, 0.3684, 0.2429], ["Si", 0.4708, 0.4601, 0.2205], ["O", 0.5906, 0.6589, 0.396], ["O", 0.5072, 0.1289, 0.1367], ["O", 0.2375, 0.387, 0.9605], ["O", 0.4155, 0.8555, 0.4474], ["O", 0.1527, 0.0211, 0.9818], ["O", 0.1982, 0.5521, 0.3675], ["Sc", 0.1831, 0.7543, 0.763], ["O", 0.0643, 0.8499, 0.7195], ["Si", 0.5202, 0.6259, 0.5108], ["Sc", 0.1734, 0.6294, 0.9869], ["Si", 0.7321, 0.9413, 0.3446], ["O", 0.9375, 0.9704, 0.0862], ["O", 0.2519, 0.3801, 0.7372], ["Si", 0.2184, 0.2496, 0.3009], ["O", 0.1246, 0.8755, 0.1502], ["O", 0.8504, 0.3933, 0.2522], ["Si", 0.3691, 0.3739, 0.9936], ["O", 0.9933, 0.9829, 0.3003], ["Si", 0.8156, 0.7305, 0.2715], ["Si", 0.7782, 0.2561, 0.7028], ["O", 0.897, 0.3134, 0.687], ["O", 0.6696, 0.8092, 0.8206], ["O", 0.6388, 0.3344, 0.4512], ["O", 0.4589, 0.9584, 0.6452], ["Si", 0.5766, 0.6886, 0.2595], ["O", 0.1994, 0.6127, 0.6539], ["Si", 0.1944, 0.9013, 0.0325], ["O", 0.2872, 0.4467, 0.5403], ["Si", 0.1842, 0.3259, 0.849], ["O", 0.7783, 0.8556, 0.0034], ["Si", 0.4199, 0.569, 0.8453], ["Si", 0.2758, 0.5022, 0.6685], ["O", 0.7771, 0.2186, 0.8368], ["O", 0.6981, 0.7143, 0.2034], ["O", 0.7834, 0.026, 0.4345], ["O", 0.305, 0.6283, 0.8863], ["Si", 0.9194, 0.4942, 0.3111], ["Si", 0.4323, 0.1306, 0.2516], ["O", 0.4065, 0.002, 0.286], ["O", 0.0536, 0.3465, 0.8495], ["O", 0.5737, 0.3771, 0.2387], ["O", 0.394, 0.4171, 0.1194], ["O", 0.6765, 0.3398, 0.6713], ["Si", 0.864, 0.0809, 0.5277], ["O", 0.2616, 0.9844, 0.7993], ["O", 0.3197, 0.197, 0.2245], ["O", 0.0452, 0.0549, 0.7867], ["O", 0.0636, 0.4383, 0.6499], ["O", 0.2994, 0.8461, 0.6375], ["O", 0.5152, 0.5853, 0.1965], ["O", 0.9657, 0.4751, 0.436], ["O", 0.3904, 0.62, 0.4697], ["O", 0.024, 0.5215, 0.2255], ["O", 0.5292, 0.6441, 0.8648], ["O", 0.2919, 0.0983, 0.6144], ["Si", 0.8033, 0.967, 0.0775], ["Si", 0.496, 0.1578, 0.0031], ["Si", 0.3265, 0.9851, 0.6756], ["O", 0.9334, 0.9913, 0.6029], ["O", 0.8604, 0.707, 0.8571], ["O", 0.7147, 0.2215, 0.2714], ["O", 0.4948, 0.7964, 0.2479], ["O", 0.7527, 0.9656, 0.2077], ["O", 0.4374, 0.8438, 0.8425], ["Si", 0.553, 0.7762, 0.8801], ["Si", 0.9778, 0.3997, 0.7471], ["Si", 0.43, 0.839, 0.5823], ["Si", 0.1551, 0.5016, 0.2399], ["O", 0.4705, 0.3116, 0.5975], ["O", 0.8447, 0.6073, 0.3148], ["O", 0.1739, 0.7973, 0.9468], ["O", 0.9058, 0.4989, 0.8071], ["O", 0.9185, 0.1811, 0.2231], ["O", 0.9256, 0.7855, 0.2078], ["O", 0.5065, 0.1923, 0.3478], ["O", 0.4419, 0.45, 0.9073], ["O", 0.2067, 0.1931, 0.8442], ["O", 0.3955, 0.2429, 0.9774], ["O", 0.5705, 0.5117, 0.5639], ["Si", 0.738, 0.2003, 0.9677], ["Si", 0.4371, 0.9126, 0.9668], ["Sc", 0.3198, 0.2594, 0.5785], ["Si", 0.9967, 0.9018, 0.1888], ["O", 0.0699, 0.6356, 0.8504], ["O", 0.1183, 0.1614, 0.2939], ["O", 0.6007, 0.945, 0.3692], ["O", 0.7847, 0.8185, 0.3729], ["O", 0.3286, 0.9076, 0.0489], ["O", 0.7841, 0.1524, 0.6133], ["O", 0.7961, 0.2786, 0.064], ["Si", 0.9948, 0.1197, 0.3181], ["Si", 0.1622, 0.0656, 0.8511], ["O", 0.866, 0.9206, 0.8032], ["O", 0.5113, 0.7319, 0.6022], ["Si", 0.6082, 0.2803, 0.3303], ["O", 0.7573, 0.0718, 0.0065], ["Si", 0.9764, 0.9513, 0.7272], ["Si", 0.317, 0.518, 0.4237], ["O", 0.606, 0.2218, 0.9633], ["O", 0.9586, 0.6514, 0.6531], ["O", 0.2582, 0.2616, 0.4291], ["O", 0.3967, 0.5422, 0.7114]]}, "run_times": ["r²SCAN and HSE06 on the channel's crystal in our DFT code (8 atoms): 26 s on 16 vCPUs (Intel Xeon).", "melt, quench and vibrations of the glass with PET-MAD, 6 runs (115 atoms): 929 to 3,135 s each on 4 vCPUs (AMD EPYC, Intel Xeon).", "r²SCAN relaxation of the glass in our DFT code, 6 runs (115 atoms): 183 to 496 s each on 16 vCPUs (AMD EPYC, Intel Xeon).", "levels of the glass in our DFT code, once with HSE06 and twice with dielectric-dependent PBE0, 6 runs (115 atoms): 244 to 432 s each on 16 vCPUs (AMD EPYC, Intel Xeon).", "melt and quench of the insulator on the channel with PET-MAD, 10 runs (231 atoms): 555 to 1,466 s each on 16 vCPUs (AMD EPYC, Intel Xeon).", "r²SCAN relaxation of the stack in our DFT code, 10 runs (231 atoms): 99 to 175 s each on 16 vCPUs (AMD EPYC, Intel Xeon)."]}